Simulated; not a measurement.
{"formula": "AlPO4", "space_group": "C2", "property": "spin–orbit splittings at the band edges", "method": {"name": "r²SCAN with spin–orbit coupling", "program": "dft", "known_error": "In our tests on 11 semiconductors with no atom heavier than tellurium, r²SCAN's split-off energies were typically 5% under the measured ones (in Carrier and Wei, arXiv:cond-mat/0403409), while its gaps are usually too narrow, and its spin splittings have had only one test against measurement (Sakano et al., arXiv:1205.3005)."}, "notes": ["The bands, and so the gap, were made self-consistent with spin–orbit coupling, with no atom moved.", "Coordinates of k are in the reciprocal axes of the conventional cell.", "The remaining notes are on the crystal's structure and ground state.", "A real form can lie above another if it is made at high pressure or temperature. DFT can also misrank two forms, as r²SCAN puts rutile above anatase, and hcp Co above bcc.", "The gap in r²SCAN is typically 20 to 30% too narrow, by our tests."], "caution": "The crystal's structure or ground state is in some doubt; see the notes after the results.", "values": {"r²SCAN_gap_without_the_coupling_eV": 6.34, "r²SCAN_gap_with_the_coupling_eV": 6.34, "valence_top_at": "zone-boundary point k = (1, 0, 0)", "conduction_bottom_at": "Γ", "valence_spin_splitting_meV": 0, "valence_spin_splitting_coefficient_α_eV_Å": "under 0.05", "conduction_spin_splitting_meV": 0, "conduction_spin_splitting_coefficient_α_eV_Å": "under 0.05"}, "measured": ["Measured on AlPO4 (phase not stated): optical gap 8.1 eV."], "structure": {"cell": {"a": 16.654, "b": 5.137, "c": 13.597, "beta": 91.37}, "sites": [["Al", "4c", 0.0494, 0, 0.2313], ["Al", "4c", 0.1481, 0.6058, 0.5367], ["Al", "4c", 0.168, 0.4881, 0.9146], ["P", "4c", 0.054, 0.4998, 0.7307], ["P", "4c", 0.1458, 0.9886, 0.0388], ["P", "4c", 0.165, 0.1054, 0.4127], ["O", "4c", 0.014, 0.6831, 0.2419], ["O", "4c", 0.0262, 0.2185, 0.7412], ["O", "4c", 0.0769, 0.5488, 0.6245], ["O", "4c", 0.0806, 0.0503, 0.1117], ["O", "4c", 0.1321, 0.9152, 0.4884], ["O", "4c", 0.1274, 0.5463, 0.7981], ["O", "4c", 0.1335, 0.7125, 0.9997], ["O", "4c", 0.1315, 0.0431, 0.3105], ["O", "4c", 0.1398, 0.1786, 0.9524], ["O", "4c", 0.1401, 0.3811, 0.441], ["O", "4c", 0.2281, 0.013, 0.0907], ["O", "4c", 0.2437, 0.5829, 0.5902]], "relaxed_in": "r²SCAN", "starting_structure": "a calculated one from the Materials Project"}, "ground_state": {"method": "r²SCAN", "program": "dft", "energy_above_hull_meV_per_atom": 14, "magnetic_order": "none"}, "notes_on_the_results": {"notes": ["Without the coupling, neither edge is a threefold level that lies clear of the other bands, so no split-off energy is given.", "Spins at the valence edge: the band's two branches lie within 1 meV of each other. Near the zone-boundary point k = (1, 0, 0) they have no splitting that is linear in k, or one with a coefficient under 0.05 eV Å.", "Spins at the conduction edge: the band's two branches lie within 1 meV of each other. Near Γ they have no splitting that is linear in k, or one with a coefficient under 0.05 eV Å.", "The remaining notes are on the crystal's structure and ground state.", "The crystal lies 14 meV per atom above another structure of this formula, a measured one (COD 9010367) in space group P3_121."]}, "run_times": {"this_property": ["r²SCAN+SOC single point with band energies (36 atoms, 24 k-points, with a search for the band edges over many further k-points): 2.9 min on 16 vCPUs (AMD EPYC)."]}}